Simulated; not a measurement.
{"formula": "KNaCuBr3", "space_group": "P2_1/m", "property": "refractive index and optical absorption", "method": {"name": "r²SCAN+rVV10 by independent particles, moved to HSE06's gap, without excitons, local fields, phonons or spin–orbit coupling", "program": "dft", "known_error": "In our tests on 54 crystals with direct gaps over 1.2 eV, it missed the refractive index measured below the gap by 3% on average, while Abbe numbers were about a quarter too high, and absorption near the edge was often only half the measured."}, "notes": ["The onsets share the error of HSE06's gap. In our tests on 80 compounds of Cu or Ag, HSE06 missed the measured gap by 0.35 eV on average, and was usually too narrow.", "The remaining notes are on the crystal's structure and ground state.", "r²SCAN binds monovalent Cu in halides too weakly against divalent Cu and the metal, by 0.3 to 0.5 eV for each Cu atom in our tests against measurement. So it makes the real CuCl, CuBr and CuI unstable, and halides with less Cu too stable.", "r²SCAN+rVV10 puts Cu's and Ag's filled d levels too high, so such a compound's gap is typically 1 to 2 eV too narrow, and can close."], "structure": {"cell": {"a": 8.984, "b": 4.104, "c": 9.295, "beta": 104.58}, "sites": [["K", "2e", 0.1924, 0.25, 0.2259], ["Na", "2e", 0.656, 0.25, 0.1402], ["Cu", "2e", 0.0659, 0.25, 0.5789], ["Br", "2e", 0.1033, 0.25, 0.8503], ["Br", "2e", 0.5536, 0.25, 0.8206], ["Br", "2e", 0.7875, 0.25, 0.4739]], "relaxed_in": "r²SCAN+rVV10", "starting_structure": "a calculated one from the Alexandria database"}, "values": {"refractive_index_at_long_wavelengths": 1.74, "electronic_permittivity": 3.03, "refractive_index_at_589_nm": 1.77, "refractive_index_at_589_nm_by_polarisation": {"at 5° from c": 1.76, "nearly perpendicular to the bc plane": 1.77, "along b": 1.79}, "birefringence_at_long_wavelengths": 0.022, "birefringence_at_589_nm": 0.028, "abbe_number": 32, "onset_of_direct_absorption_at_1_per_μm_eV": 3.86, "onset_above_band_gap_eV": 0.18, "onset_of_direct_absorption_at_10_per_μm_eV": 5.75, "direct_absorption_at_589_nm_per_μm": 0, "efficiency_of_an_ideal_solar_cell_0.5_μm_thick_by_direct_absorption_percent": 0.3}, "ground_state": {"method": "r²SCAN+rVV10", "program": "dft", "energy_above_hull_meV_per_atom": 28, "magnetic_order": "none"}, "notes_on_the_results": {"notes": ["Every transition is moved up by 1.30 eV, which makes the least direct gap 3.69 eV, as in HSE06. That is also its band gap.", "The transition across r²SCAN+rVV10's least direct gap, at Γ, is weak: its Kane energy 2|p|²/m is 0.33 eV, as a mean over polarisations. The first transition at that point whose mean Kane energy is 1 eV or more lies 2.20 eV higher.", "Some polarisation reaches 1 per μm at 3.72 eV, and at 4.25 eV all of them do, a spread of 0.54 eV. The first polarisation lies along b and the last along c, 90° apart.", "Up to 11 eV, the mean ε₂, smoothed by 0.1 eV, has a peak of 5.2 at 9.4 eV."]}, "run_times": {"this_property": ["HSE06 single point with band energies (12 atoms, 30 k-points, bands at 6 k-points): 24 s on 16 vCPUs (Intel Xeon).", "r²SCAN+rVV10 single point with independent-particle optics (12 atoms, 48 k-points, 118 bands, k·p interpolation between the k-points): 99 s on 4 vCPUs (Intel Xeon).", "r²SCAN+rVV10 single point with independent-particle optics (12 atoms, 48 k-points, 1 k-point for the optics, 23 empty bands): 40 s on 4 vCPUs (Intel Xeon).", "Together these used 16 vCPU-minutes."]}}